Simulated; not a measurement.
{"formula": "YAlSi", "space_group": "P-6m2", "property": "electric field gradients and quadrupole couplings", "method": {"name": "r²SCAN", "program": "dft", "known_error": "In our tests on 74 crystals, 83 quadrupole couplings of various elements lay typically 10% from the measured ones, and within 25% four times in five, though small ones can be far off."}, "notes": ["The gradients are for atoms at rest. Vzz is the tensor's principal value of largest size. A coupling is the size of eQVzz/h, for the isotope's tabulated quadrupole moment Q (Stone, IAEA, INDC(NDS)-0833, 2021)."], "caution": "Some of these results are doubtful; see the notes after them.", "values": {"sites": {"Y": {"Vzz_1e21_V_per_m2": 0.85, "asymmetry": 0.0}, "Al": {"Vzz_1e21_V_per_m2": 0.18, "asymmetry": 0.0, "Vzz_axis": "along c", "isotope": "27Al", "quadrupole_coupling_size_MHz": 0.639, "highest_NQR_line_MHz": 0.192}, "Si": {"Vzz_1e21_V_per_m2": -0.42, "asymmetry": 0.0}}}, "structure": {"cell": {"a": 4.166, "c": 4.009}, "sites": [["Y", "1a", 0, 0, 0], ["Al", "1d", "1/3", "2/3", 0.5], ["Si", "1f", "2/3", "1/3", 0.5]], "relaxed_in": "r²SCAN", "starting_structure": "a calculated one from the Alexandria database"}, "ground_state": {"method": "r²SCAN", "program": "dft", "energy_above_hull_meV_per_atom": 7, "magnetic_order": "none"}, "notes_on_the_results": {"notes": ["By Löwdin's projections, Al's p orbital along the axis of Vzz holds 0.88 electrons, and the two across it 0.72 each on average. These counts move charge from anions to cations, so they compare only between sites with like neighbours, and to about 0.03 electron. In our tests an imbalance of under 0.2 electron followed the gradient poorly.", "At Y and Si, a coarser mesh of k-points may change the gradient by up to a quarter, or by 0.04 × 10²¹ V/m² where it is small.", "The remaining notes are on the crystal's structure and ground state.", "The crystal lies 7 meV per atom above another structure of this formula, a measured one (COD 1533018) in space group Cmcm."]}, "run_times": {"this_property": ["r²SCAN single point with electric field gradients (3 atoms, 20,412 k-points): 20 s on 16 vCPUs (Intel Xeon).", "r²SCAN single point with electric field gradients (3 atoms, 20×20×20 k-mesh): 24 s on 4 vCPUs (Intel Xeon).", "r²SCAN single point (3 atoms, 4,352 k-points): 13 s on 4 vCPUs (Intel Xeon).", "Together these used 7.8 vCPU-minutes."]}}